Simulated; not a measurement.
{"formula": "CuMg2O3", "space_group": "Immm", "property": "a calculation that gave no result", "of": {"calculation": "magnetocrystalline anisotropy", "settings": {"functional": "r2SCAN", "self-consistent": false}}, "method": {"name": "magnetocrystalline anisotropy, for the crystal as relaxed in r²SCAN+U (U = 3 eV on Cu)", "program": "dft"}, "notes": ["The remaining notes are on the crystal's structure and ground state.", "In our tests on ten oxides and oxychlorides of divalent Cu, the gap in r²SCAN with a U missed measured ones by 0.4 eV on average, and was from 1.0 too narrow to 0.4 too wide.", "r²SCAN+U can choose the wrong magnetic order, or give one to a crystal that really has none."], "structure": {"cell": {"a": 3.038, "b": 4.06, "c": 9.089}, "sites": [["Cu", "2a", 0, 0, 0], ["Mg", "4i", 0, 0, 0.3325], ["O", "2d", 0.5, 0, 0.5], ["O", "4j", 0.5, 0, 0.1726]], "relaxed_in": "r²SCAN+U (U = 3 eV on Cu)", "starting_structure": "a calculated one from the Open Quantum Materials Database"}, "ground_state": {"method": "r²SCAN+U", "program": "dft", "energy_above_hull_meV_per_atom": 66, "magnetic_order": "antiferromagnetic"}, "notes_on_the_results": {"notes": ["The anisotropy is not settled, since second variation couldn't be solved, and self-consistent runs alone aren't made for an order of so low a symmetry. The finest k-mesh has 144 points, with a smearing of 0.05 eV."]}, "run_times": {"this_calculation": ["r²SCAN single point with force-theorem magnetic anisotropy, stopped by an error (12 atoms, 135 k-points, spin-polarised): 18 s on 16 vCPUs (AMD EPYC).", "r²SCAN single point, 2 runs (12 atoms, spin-polarised): 13 s (135 k-points) and 16 s (144 k-points) on 4 vCPUs (AMD EPYC).", "pymatgen, Ewald sums of magnetic dipoles: 1 s on 4 vCPUs (AMD EPYC).", "Together these used 6.8 vCPU-minutes."]}}